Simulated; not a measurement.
{"formula": "PdV2S4", "space_group": "P-1", "property": "band gap", "method": {"name": "HSE06, without phonons or spin–orbit coupling", "program": "dft", "known_error": "In our tests on 44 magnetic insulators of 3d metals, HSE06 missed the measured gap, mostly an edge of absorption, by 0.7 eV on average, and was usually too wide."}, "notes": ["Whether the gap is direct is judged in the zone of the magnetic cell, which is twice as large as the crystal's primitive cell and folds its bands.", "HSE06 can open a false gap in a magnetic chalcogenide, pnictide or intermetallic compound of V, Cr, Fe, Co or Ni that is really a metal, or make a real gap far too wide: in one of our tests three times the measured one.", "The remaining notes are on the crystal's structure and ground state.", "r²SCAN can choose the wrong magnetic order, or give one to a crystal that really has none."], "caution": "The crystal's structure or ground state is in some doubt; see the notes after the results.", "values": {"band_gap_eV": 0.8, "gap_type": "indirect", "least_direct_gap_eV": 0.9}, "structure": {"cell": {"a": 3.484, "b": 5.991, "c": 6.563, "alpha": 63.57, "beta": 81.34, "gamma": 86.35}, "sites": [["Pd", "1a", 0, 0, 0], ["V", "2i", 0.2541, 0.2221, 0.4888], ["S", "2i", 0.1797, 0.7966, 0.7579], ["S", "2i", 0.3012, 0.6858, 0.2996]], "relaxed_in": "r²SCAN", "starting_structure": "a calculated one from the Alexandria database"}, "ground_state": {"method": "r²SCAN", "program": "dft", "energy_above_hull_meV_per_atom": 56, "band_gap_eV": 0.16, "magnetic_order": "antiferromagnetic"}, "notes_on_the_results": {"notes": ["The remaining notes are on the crystal's structure and ground state.", "The crystal's relaxation began in space group C2/m with 7 atoms in the primitive cell, and didn't keep that symmetry.", "Against the structure on which the magnetic orders were first compared, the lowest one's relaxation strains the crystal by up to 9.3% and shifts atoms by up to 0.20 Å.", "Calculated moments can open a gap as narrow as this crystal's in one that is really a metal, as r²SCAN's do in TaSe₂, though a real gap may also be wider."]}, "run_times": {"this_property": ["HSE06 single point with band energies, 4 runs (14 atoms, 36 k-points, spin-polarised): from 31 s (bands at 14 k-points) to 49 s (bands at 15 k-points) on 16 vCPUs (AMD EPYC), summing to 2.8 min.", "PBEsol+U single point, 6 runs (14 atoms, 12 k-points, spin-polarised): 6 to 16 s each on 4 vCPUs (AMD EPYC), summing to 72 s.", "PBEsol+U search for the lowest filling of the orbitals (14 atoms, 12 k-points, spin-polarised, light settings): 42 s on 4 vCPUs (AMD EPYC).", "Together these used 52 vCPU-minutes."]}}